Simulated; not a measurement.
{"material": "amorphous SiO₂/largely crystalline HfO₂ with an oxide layer of 50% Po and 50% Ta", "family": "dipole layers between amorphous silica and largely crystalline hafnia", "design": {"dopant": "Po", "codopant": "Ta", "share": 50}, "added_cations_1e14_per_cm2": {"Po": 3.63, "Ta": 3.63}, "method": "Learned potentials made this structure. NEP89 quenched the two films, and PET-MAD relaxed them, and then, with every mass set to 25 u, melted the middle of the stack at 5000 K, held it at 3200 K for 4.5 ps, cooled it to 1400 K in 9 ps and then to 100 K, and relaxed it. r²SCAN at 500 eV (PAW, Γ point, dipole correction) then relaxed it for up to 12 steps, towards 0.12 eV/Å. Atoms tagged 0 stayed where the potentials put them, and those tagged 2 moved as one body. The undoped stacks' and crystalline oxides' values were calculated beforehand in the DFT code, with the same PAW files. A threshold shift is the vacuum step of a blank, which is the same stack with a layer of HfO₂, less this stack's.", "check_against_measurements": "This method missed its check: for six elements, differences between mean shifts were 0.32 V off, where 0.25 was allowed and predicting no change gives 0.44. That supports a large change's direction, and not its size. The other quantities are unchecked. No measured shift was compared for Po.", "limits": "There is no silicon channel, gate metal or fixed charge, and the layer was put at the interface by hand. The potentials have no explicit long-range electrostatics. PET-MAD's energies favour large dipoles more than r²SCAN's do, so it probably exaggerates differences between layers. The slab's free faces can set its gap. The melt's height is fixed by an assumed volume for each oxide, which the added thickness mostly repeats.", "note": "This is one small glass. Its step scatters from glass to glass by 0.6 to 1.2 V, depending on the layer, so only the mean of many is a prediction. A state's shares are as the DFT code divides it among the atoms, and another division would give other shares.", "zero_of_the_shifts": "The blank only adds HfO₂ to HfO₂, which should shift nothing, yet its vacuum step lies 0.26 ± 0.05 V from that of the stack with no layer, for an unknown cause. So the zero of these shifts is unsure by about that much, and those from the blank were mostly more negative than the measured ones.", "threshold_shift_of_all_cells_V": {"mean": -0.796, "standard_error": 0.076, "cells": 125, "mean_from_the_stack_with_no_layer": -0.512}, "r2SCAN": {"vacuum_step_hafnia_less_silica_eV": -0.525, "slab_gap_eV": 3.206, "highest_filled_state_shares": {"Si": 0.0, "O": 0.96, "Hf": 0.04, "Po": 0.0, "Ta": 0.0}, "lowest_empty_state_shares": {"Si": 0.01, "O": 0.47, "Hf": 0.05, "Po": 0.44, "Ta": 0.02}, "threshold_shift_V": -0.742, "largest_force_left_eV_per_angstrom": 0.393, "dopants": {"Po": {"effective_coordination_number": 3.52, "oxygen_bond_angstrom": 2.075, "share_of_its_oxygens_on_Si": 0.36, "share_of_its_oxygens_on_Hf": 0.57}, "Ta": {"effective_coordination_number": 4.71, "oxygen_bond_angstrom": 1.916, "share_of_its_oxygens_on_Si": 0.32, "share_of_its_oxygens_on_Hf": 0.58}}, "Si_O_Si_bridges": 42, "oxygens_on_one_Si": 12, "O_O_bonds": 0}, "structure_from_the_learned_potentials": {"cell_angstrom": [10.5, 10.5, 30.0], "elements": "Si O Si O O O O O O Si O O Si O O O Si O O O Si O O O Si O O O O O Si O Si Si Si Si Si Si O O O O O Si Si O O O Si O O Si O Si Si O O Si O Si O O O O Si O O O O O Si O O O O Hf O O O O Hf O O Hf O Hf Hf O O O O O Hf O Hf O Hf O Hf Hf Hf O Hf O Hf O Hf O Hf O O Hf O O Hf O Hf O O O O O O Hf Hf Hf Hf O O O O Hf O O O O O O O O O Hf O O O O O O Po O Ta O O O Ta O Ta O Po O O O O O Ta Po O Po O O", "tags": "11010110011110111000000011111010111100011100100100101001100110111001000112222112122212121111211211121212221122211211221112111221122222221111221211111111111111111111111111", "positions_angstrom": [[0.88, 3.136, 12.798], [8.353, 2.502, 13.174], [9.562, 9.841, 6.624], [1.116, 7.132, 11.028], [8.583, 8.67, 6.016], [1.908, 4.376, 12.789], [1.466, 1.717, 12.222], [3.155, 3.699, 8.179], [9.185, 4.072, 5.92], [3.031, 5.335, 13.442], [2.82, 0.505, 10.069], [0.539, 9.446, 12.285], [7.741, 8.135, 9.852], [2.905, 9.26, 7.912], [3.3, 8.356, 10.324], [5.811, 3.112, 10.178], [2.534, 9.525, 9.475], [1.441, 1.63, 7.615], [7.373, 2.01, 6.099], [2.531, 6.176, 7.629], [7.741, 3.559, 6.55], [5.068, 5.57, 7.909], [2.299, 7.861, 5.689], [6.284, 1.317, 8.37], [1.192, 9.421, 13.802], [1.426, 2.769, 9.899], [9.266, 8.36, 10.376], [4.374, 4.477, 13.707], [7.263, 10.39, 12.562], [8.574, 0.166, 7.641], [6.128, 9.926, 11.525], [7.752, 3.458, 8.206], [2.744, 6.935, 10.905], [7.018, 2.506, 9.293], [5.145, 2.25, 11.389], [8.616, 3.181, 11.725], [7.122, 0.737, 7.114], [2.515, 6.272, 6.012], [0.587, 4.054, 7.635], [2.834, 9.322, 13.734], [5.846, 2.374, 12.835], [3.292, 5.702, 9.995], [2.121, 0.061, 5.711], [1.067, 1.28, 6.046], [7.669, 6.093, 12.11], [4.037, 5.784, 5.535], [10.129, 0.573, 5.712], [0.951, 9.374, 9.709], [3.575, 5.255, 8.464], [0.416, 9.106, 7.136], [7.772, 4.551, 11.663], [7.108, 8.424, 6.715], [10.172, 3.568, 11.815], [5.492, 5.781, 6.349], [1.964, 9.177, 6.586], [6.831, 9.403, 10.205], [5.266, 8.728, 12.219], [1.657, 3.068, 8.351], [7.347, 8.009, 8.275], [2.333, 1.823, 10.853], [7.265, 6.87, 10.752], [6.373, 9.893, 6.556], [3.314, 6.59, 12.4], [3.613, 2.677, 11.327], [0.281, 8.552, 10.919], [0.985, 2.749, 5.337], [1.237, 5.369, 5.464], [8.176, 2.239, 10.452], [6.233, 7.219, 6.083], [6.572, 4.59, 6.023], [0.334, 4.105, 6.034], [8.992, 6.576, 12.929], [9.704, 6.444, 18.647], [2.317, 8.114, 22.843], [0.554, 3.181, 24.658], [4.066, 7.001, 23.129], [5.812, 5.594, 22.644], [1.124, 9.183, 20.323], [4.116, 1.572, 20.868], [7.57, 0.374, 24.594], [5.679, 0.148, 20.583], [4.062, 3.185, 24.656], [0.56, 0.372, 24.6], [4.06, 1.75, 23.131], [7.551, 6.789, 20.96], [0.566, 6.998, 23.136], [9.152, 5.545, 20.446], [7.558, 3.184, 24.654], [7.519, 4.265, 21.002], [2.274, 1.13, 18.804], [0.202, 4.17, 20.359], [0.854, 1.534, 20.965], [9.308, 4.334, 24.231], [5.225, 0.663, 11.068], [5.877, 5.636, 20.5], [2.304, 0.338, 22.646], [0.73, 7.858, 18.969], [0.1, 6.18, 16.067], [7.272, 2.91, 19.604], [2.308, 4.333, 24.231], [2.419, 0.064, 20.622], [5.81, 2.865, 22.836], [2.005, 0.112, 16.902], [4.058, 5.625, 24.597], [0.556, 1.747, 23.129], [4.072, 8.433, 24.658], [9.465, 4.869, 17.121], [0.522, 6.673, 20.933], [5.811, 4.335, 24.225], [7.566, 8.434, 24.656], [5.816, 8.118, 22.834], [5.753, 0.392, 16.672], [5.429, 3.833, 19.488], [9.309, 5.594, 22.65], [2.127, 5.331, 20.583], [7.249, 1.538, 21.018], [9.319, 9.586, 24.227], [9.319, 8.115, 22.842], [5.796, 1.327, 18.694], [5.541, 10.31, 14.589], [9.137, 1.766, 19.154], [0.571, 8.43, 24.663], [4.11, 9.492, 20.417], [3.994, 2.513, 18.745], [0.648, 2.528, 19.297], [7.561, 1.75, 23.125], [5.819, 9.583, 24.226], [7.71, 0.13, 17.22], [5.439, 8.858, 16.801], [5.813, 0.341, 22.644], [7.557, 5.626, 24.603], [7.566, 7.001, 23.13], [4.062, 0.374, 24.599], [2.307, 2.862, 22.846], [9.314, 0.34, 22.639], [2.302, 5.589, 22.648], [3.84, 0.908, 16.872], [0.35, 1.26, 17.163], [3.993, 6.196, 20.993], [3.682, 3.696, 17.134], [0.56, 5.622, 24.608], [2.317, 9.583, 24.231], [9.008, 3.026, 16.282], [9.308, 2.868, 22.837], [6.389, 1.944, 15.535], [5.473, 6.236, 15.89], [7.232, 9.579, 19.77], [6.452, 6.208, 13.225], [6.186, 4.743, 14.661], [8.709, 0.584, 14.788], [8.565, 10.433, 18.805], [0.451, 8.143, 14.417], [0.81, 3.997, 17.498], [1.03, 0.128, 14.936], [9.442, 7.053, 14.768], [5.717, 6.584, 18.741], [7.085, 1.24, 13.897], [0.478, 2.839, 14.334], [2.392, 5.287, 16.887], [8.244, 8.233, 15.374], [9.777, 9.176, 18.354], [2.147, 6.334, 18.846], [2.557, 3.582, 19.682], [1.884, 8.832, 17.537], [10.001, 1.71, 15.5], [4.66, 8.494, 14.12], [8.315, 4.412, 18.685], [6.728, 7.338, 17.197], [2.588, 6.023, 14.81], [8.179, 5.586, 15.633]]}, "structure_after_r2SCAN": {"cell_angstrom": [10.5, 10.5, 30.0], "elements": "Si O Si O O O O O O Si O O Si O O O Si O O O Si O O O Si O O O O O Si O Si Si Si Si Si Si O O O O O Si Si O O O Si O O Si O Si Si O O Si O Si O O O O Si O O O O O Si O O O O Hf O O O O Hf O O Hf O Hf Hf O O O O O Hf O Hf O Hf O Hf Hf Hf O Hf O Hf O Hf O Hf O O Hf O O Hf O Hf O O O O O O Hf Hf Hf Hf O O O O Hf O O O O O O O O O Hf O O O O O O Po O Ta O O O Ta O Ta O Po O O O O O Ta Po O Po O O", "tags": "11010110011110111000000011111010111100011100100100101001100110111001000112222112122212121111211211121212221122211211221112111221122222221111221211111111111111111111111111", "positions_angstrom": [[0.657, 3.107, 12.723], [8.218, 2.247, 13.268], [9.562, 9.841, 6.624], [0.961, 7.027, 10.89], [8.583, 8.67, 6.016], [1.649, 4.356, 12.522], [1.31, 1.692, 12.208], [3.155, 3.699, 8.179], [9.185, 4.072, 5.92], [2.576, 5.331, 13.407], [2.674, 0.443, 10.114], [0.369, 9.332, 12.174], [7.585, 8.013, 9.873], [2.905, 9.26, 7.912], [3.143, 8.291, 10.288], [5.675, 3.159, 10.082], [2.415, 9.486, 9.457], [1.441, 1.63, 7.615], [7.373, 2.01, 6.099], [2.531, 6.176, 7.629], [7.741, 3.559, 6.55], [5.068, 5.57, 7.909], [2.299, 7.861, 5.689], [6.284, 1.317, 8.37], [0.757, 9.383, 13.755], [1.36, 2.764, 9.884], [9.109, 8.254, 10.354], [3.876, 4.499, 13.868], [6.921, 10.287, 12.633], [8.574, 0.166, 7.641], [5.858, 9.865, 11.507], [7.752, 3.458, 8.206], [2.594, 6.876, 10.865], [6.937, 2.533, 9.276], [5.041, 2.26, 11.294], [8.374, 3.05, 11.846], [7.122, 0.737, 7.114], [2.515, 6.272, 6.012], [0.587, 4.054, 7.635], [2.388, 9.24, 14.019], [5.727, 2.424, 12.752], [3.265, 5.67, 10.003], [2.121, 0.061, 5.711], [1.067, 1.28, 6.046], [7.333, 6.008, 12.134], [4.037, 5.784, 5.535], [10.129, 0.573, 5.712], [0.824, 9.299, 9.633], [3.575, 5.255, 8.464], [0.416, 9.106, 7.136], [7.542, 4.428, 11.902], [7.108, 8.424, 6.715], [9.917, 3.44, 11.755], [5.492, 5.781, 6.349], [1.964, 9.177, 6.586], [6.624, 9.222, 10.28], [4.809, 8.83, 12.183], [1.657, 3.068, 8.351], [7.347, 8.009, 8.275], [2.21, 1.794, 10.865], [7.098, 6.685, 10.679], [6.373, 9.893, 6.556], [3.037, 6.603, 12.424], [3.501, 2.636, 11.319], [0.134, 8.449, 10.815], [0.985, 2.749, 5.337], [1.237, 5.369, 5.464], [7.952, 2.186, 10.519], [6.233, 7.219, 6.083], [6.572, 4.59, 6.023], [0.334, 4.105, 6.034], [8.542, 6.673, 12.976], [8.596, 6.368, 18.554], [1.306, 7.722, 22.634], [-0.458, 2.788, 24.449], [3.054, 6.608, 22.92], [4.8, 5.202, 22.435], [0.276, 8.742, 20.225], [3.126, 1.25, 20.703], [6.559, -0.019, 24.386], [4.605, -0.173, 20.368], [3.05, 2.792, 24.447], [-0.451, -0.021, 24.391], [3.048, 1.357, 22.922], [6.52, 6.466, 20.761], [-0.446, 6.605, 22.927], [8.161, 5.286, 20.285], [6.546, 2.791, 24.445], [6.593, 3.906, 20.839], [1.377, 0.894, 18.625], [-0.807, 3.926, 20.028], [-0.185, 1.191, 20.704], [8.297, 3.941, 24.022], [5.161, 0.688, 10.933], [4.837, 5.373, 20.298], [1.293, -0.055, 22.437], [-0.264, 7.695, 18.712], [-0.604, 6.429, 16.334], [6.361, 2.712, 19.376], [1.296, 3.94, 24.022], [1.411, -0.244, 20.397], [4.798, 2.473, 22.627], [1.204, 0.03, 16.687], [3.047, 5.232, 24.388], [-0.456, 1.355, 22.92], [3.061, 8.04, 24.449], [8.696, 4.868, 17.046], [-0.52, 6.334, 20.776], [4.799, 3.942, 24.016], [6.554, 8.041, 24.446], [4.805, 7.725, 22.625], [4.954, 0.403, 16.544], [4.488, 3.615, 19.316], [8.297, 5.201, 22.441], [1.096, 5.086, 20.377], [6.48, 0.973, 20.581], [8.307, 9.193, 24.018], [8.308, 7.723, 22.633], [4.84, 1.168, 18.56], [5.075, 10.27, 14.501], [8.194, 1.671, 18.838], [-0.441, 8.038, 24.454], [3.089, 9.179, 20.118], [3.038, 2.33, 18.553], [-0.29, 2.257, 19.068], [6.55, 1.357, 22.916], [4.807, 9.19, 24.017], [6.799, -0.07, 17.234], [4.508, 8.839, 16.627], [4.802, -0.052, 22.435], [6.545, 5.233, 24.394], [6.554, 6.608, 22.921], [3.051, -0.019, 24.39], [1.296, 2.469, 22.637], [8.303, -0.052, 22.43], [1.291, 5.197, 22.439], [3.015, 0.89, 16.709], [-0.341, 1.319, 16.898], [2.981, 5.929, 20.797], [2.825, 3.63, 17.044], [-0.452, 5.23, 24.399], [1.306, 9.19, 24.022], [8.351, 3.101, 15.97], [8.296, 2.475, 22.628], [5.728, 1.929, 15.481], [5.024, 6.319, 15.776], [5.944, 9.119, 19.352], [5.998, 6.112, 13.101], [5.728, 4.8, 14.662], [8.109, 0.514, 14.962], [7.435, 10.336, 18.952], [-0.127, 8.222, 14.404], [0.022, 3.986, 17.268], [0.441, 0.204, 14.688], [8.843, 7.176, 14.849], [4.667, 6.425, 18.56], [6.622, 1.126, 13.957], [0.216, 2.946, 14.267], [1.618, 5.239, 16.757], [7.563, 8.252, 15.433], [8.759, 9.165, 18.652], [1.171, 6.173, 18.692], [1.584, 3.335, 19.522], [0.828, 8.799, 17.382], [9.418, 1.853, 15.21], [4.252, 8.432, 14.069], [7.307, 4.24, 18.409], [5.846, 7.53, 17.433], [1.811, 5.947, 14.664], [7.696, 5.577, 15.435]]}, "run_times": ["melt and quench of 2 cells with the learned potential PET-MAD, 64 runs (170 atoms): 2,126 to 9,686 s each on 4 vCPUs (AMD EPYC, Intel Xeon).", "r²SCAN relaxation, 126 runs (170 atoms): 477 to 2,727 s each on 16 vCPUs (AMD EPYC, Intel Xeon).", "HSE06 single point, 4 runs (170 atoms): 732 to 1,342 s each on 16 vCPUs (AMD EPYC, Intel Xeon)."]}